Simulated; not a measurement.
{"formula": "Zn3ScAlO6", "space_group": "R3m", "property": "Raman spectrum", "method": {"name": "harmonic modes at Γ, from force constants, Born charges and Raman tensors by perturbation theory in r²SCAN, with Placzek's formula for a powder's areas at 532 nm and 300 K, off resonance", "program": "The DFT code, with our own scripts for the modes, their symmetries and their areas", "known_error": "In our tests on 40 insulators, half of 110 measured Raman lines were met within 1.4%, and nine in ten within 7%; the line of largest area was the one that is measured strongest in 8 of 10 crystals (whose spectra we took from memory), and no efficiency was set against a measured one."}, "notes": ["Strongest means of largest area. Widths aren't calculated, and a narrow line may stand taller.", "Only a few kinds of bond are examined in naming a mode's motion, so it may also stretch others.", "Stability away from Γ wasn't calculated.", "The remaining notes are on the crystal's structure and ground state.", "The gap in r²SCAN is typically 20 to 30% too narrow, by our tests."], "caution": "Some of these results are doubtful; see the notes after them.", "values": {"lines_allowed_by_symmetry": 20, "strongest_line_cm-1": 385, "strongest_line_percent_of_area": 64, "strongest_line_efficiency_1e-9_per_cm_per_sr": 56, "total_efficiency_1e-9_per_cm_per_sr": 87, "lines": [{"frequency_cm-1": 62, "symmetry": "E", "area_percent_of_strongest": 13, "kinetic_energy_and_motion": "Zn 55%, O 24%, Sc 16%"}, {"frequency_cm-1": 73, "symmetry": "E", "area_percent_of_strongest": 5, "kinetic_energy_and_motion": "Zn 42%, Sc 33%, O 26%"}, {"frequency_cm-1": 106, "symmetry": "E", "area_percent_of_strongest": 4, "kinetic_energy_and_motion": "Zn 87%"}, {"frequency_cm-1": 172, "symmetry": "A1", "area_percent_of_strongest": 4, "kinetic_energy_and_motion": "Zn 69%, O 17%"}, {"frequency_cm-1": 176, "symmetry": "A1", "area_percent_of_strongest": 5, "kinetic_energy_and_motion": "Zn 52%, O 29%"}, {"frequency_cm-1": 206, "symmetry": "E", "area_percent_of_strongest": "<1", "kinetic_energy_and_motion": "Al 50%, Zn 26%, O 24%"}, {"frequency_cm-1": 273, "symmetry": "A1", "area_percent_of_strongest": "<1", "kinetic_energy_and_motion": "Zn 59%, O 29%"}, {"frequency_cm-1": 305, "symmetry": "A1", "area_percent_of_strongest": "<1", "kinetic_energy_and_motion": "Sc 46%, Zn 44%"}, {"frequency_cm-1": 316, "symmetry": "E", "area_percent_of_strongest": "<1", "kinetic_energy_and_motion": "O 63%, Sc 37%"}, {"frequency_cm-1": 385, "symmetry": "E", "area_percent_of_strongest": 100, "kinetic_energy_and_motion": "O 99%"}, {"frequency_cm-1": 413, "symmetry": "E", "area_percent_of_strongest": 3, "kinetic_energy_and_motion": "O 84%, Zn 15%; stretches Zn–O"}, {"frequency_cm-1": 450, "symmetry": "A1", "area_percent_of_strongest": "<1", "kinetic_energy_and_motion": "O 63%, Al 26%; stretches Zn–O"}, {"frequency_cm-1": 451, "symmetry": "E", "area_percent_of_strongest": 8, "kinetic_energy_and_motion": "O 89%; stretches Zn–O"}, {"frequency_cm-1": 460, "symmetry": "E", "area_percent_of_strongest": "<1", "kinetic_energy_and_motion": "O 84%; stretches Zn–O"}, {"frequency_cm-1": 566, "symmetry": "A1", "area_percent_of_strongest": "<1", "kinetic_energy_and_motion": "O 94%"}, {"frequency_cm-1": 597, "symmetry": "A1", "area_percent_of_strongest": 3, "kinetic_energy_and_motion": "O 95%; stretches Al–O and Zn–O"}, {"frequency_cm-1": 608, "symmetry": "E", "area_percent_of_strongest": 2, "kinetic_energy_and_motion": "O 70%, Al 30%; stretches Al–O"}, {"frequency_cm-1": 610, "symmetry": "A1", "area_percent_of_strongest": 3, "kinetic_energy_and_motion": "O 80%; stretches Zn–O"}, {"frequency_cm-1": 661, "symmetry": "A1", "area_percent_of_strongest": 4, "kinetic_energy_and_motion": "O 95%; stretches Zn–O"}, {"frequency_cm-1": 710, "symmetry": "A1", "area_percent_of_strongest": "<1", "kinetic_energy_and_motion": "O 62%, Al 28%; stretches Al–O"}], "optical_modes_by_where_symmetry_allows_them": {"Raman and infrared": "10A1 + 10E"}, "mean_electronic_permittivity": 3.82}, "structure": {"cell": {"a": 3.216, "c": 41.128}, "sites": [["Zn", "3a", 0, 0, 0], ["Zn", "3a", 0, 0, 0.1242], ["Zn", "3a", 0, 0, 0.5213], ["Sc", "3a", 0, 0, 0.2607], ["Al", "3a", 0, 0, 0.3954], ["O", "3a", 0, 0, 0.0621], ["O", "3a", 0, 0, 0.172], ["O", "3a", 0, 0, 0.3495], ["O", "3a", 0, 0, 0.4413], ["O", "3a", 0, 0, 0.5689], ["O", "3a", 0, 0, 0.9525]], "relaxed_in": "r²SCAN", "starting_structure": "a calculated one, made by putting other elements into a structure from the Materials Project or the Crystallography Open Database and relaxing it with the learned potential PET-OMat"}, "ground_state": {"method": "r²SCAN", "program": "dft", "energy_above_hull_meV_per_atom": 38, "magnetic_order": "none"}, "notes_on_the_results": {"notes": ["For the three strongest lines, the sites with at least 15% of the kinetic energy are: O6 (47%) and O5 (46%) in the E line at 385 cm⁻¹; Zn3 (26%), Zn1 (17%) and Sc (16%) in the E line at 62 cm⁻¹; O3 (50%) and O4 (37%) in the E line at 451 cm⁻¹. An element's sites are numbered in the structure's order.", "With a least direct gap of only 2.61 eV in r²SCAN, the Raman strengths are rough, and in our test a gap of 1.2 eV gave ZnO the wrong strongest line. They grow fast as a gap narrows, so any error in the gap shows in them, and a laser of 2.33 eV that is near the real gap, or above it, gives other strengths, by resonance.", "Polar modes are given at their transverse frequencies, with only the Raman area that is scattered within about 15 cm⁻¹ of those. Their longitudinal and oblique waves scatter at other frequencies, up to 736 cm⁻¹, and are left out of the lines, the total and the shares."]}, "run_times": {"this_property": ["r²SCAN DFPT Γ-point phonons, permittivity and Born charges with their ground state (11 atoms, 169 k-points, further k-points of its own for the field's response): 50 s on 16 vCPUs (Intel Xeon).", "r²SCAN DFPT Raman tensors and χ⁽²⁾ with their ground state (11 atoms, 100 k-points, further k-points of its own for the field's response): 3.3 min on 16 vCPUs (Intel Xeon).", "Together these used 67 vCPU-minutes."]}}